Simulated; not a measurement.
{"formula": "Ba2ZnBi2", "space_group": "Ibam", "property": "infrared spectrum", "method": {"name": "r²SCAN+rVV10, from the harmonic vibrations at Γ and the Born charges, with the response to a field in r²SCAN", "program": "dft", "known_error": "In our tests of r²SCAN on 200 measured infrared and Raman lines of 41 crystals, half of the frequencies were within 1.6% and nine in ten within 7%, soft ones worst, but no intensity was compared with a measurement."}, "notes": ["By symmetry, the optical modes are 4Ag + 5B1g + 3B2g + 3B3g, seen in Raman spectra alone; 2B1u + 4B2u + 4B3u, seen in infrared spectra alone; and 2Au, seen in neither.", "The lines are at their harmonic, transverse frequencies. Stability away from Γ wasn't calculated. Only some are described one by one, mostly the strongest. Intensities are areas, averaged over directions and for a mole of the formula as it's written. A relative one has the largest as 100, and is null where symmetry forbids the line. Brackets give the direction of the field that is absorbed. Only the main shares of the kinetic energy are given. A line with no motion named may still stretch bonds.", "The remaining notes are on the crystal's structure and ground state.", "Without spin–orbit coupling, the gap in r²SCAN+rVV10 of a compound of Pb, Bi or Po can be far wider than the real one, as it is in PbTe and Bi₂Te₃.", "With spin–orbit coupling a gap in r²SCAN+rVV10 is usually too narrow, so it needn't be nearer the real one than the gap without."], "caution": "Some of these results are doubtful; see the notes after them.", "structure": {"cell": {"a": 7.298, "b": 14.372, "c": 7.096}, "sites": [["Ba", "8j", 0.2071, 0.3647, 0], ["Zn", "4a", 0, 0, 0.25], ["Bi", "8j", 0.2088, 0.1129, 0]], "relaxed_in": "r²SCAN+rVV10", "starting_structure": "a measured one from the Crystallography Open Database"}, "values": {"infrared_active_lines": 10, "strongest_line_cm-1": null}, "ground_state": {"method": "r²SCAN+rVV10", "program": "dft", "energy_above_hull_meV_per_atom": 0, "magnetic_order": "none"}, "notes_on_the_results": {"notes": ["The response to a field didn't converge with the k-points. The DFT code puts the error of ε∞ at 0.81. So the spectrum's numbers are only as calculated, and none but the number of lines counts as a value.", "Of the other modes, the infrared spectrum allows those at 53 and 63 cm⁻¹, and forbids those at 48, 56, 64, 64, 65, 72, 75, 76, 78, 83, 86, 91, 103, 129 and 130 cm⁻¹.", "The second strongest line, at 90 cm⁻¹, is 85% as strong as the strongest, so a small error could make them change places.", "The Born charges, as means over directions and each element's atoms, are 2.57 for Ba, 1.75 for Zn and −3.44 for Bi.", "Spin–orbit coupling closes the gap in r²SCAN+rVV10, so these values, which leave it out, may be far off."]}, "run_times": {"this_property": ["r²SCAN+rVV10 finite-difference Γ-point phonons with their ground state (10 atoms, 120 k-points): 5.0 min on 16 vCPUs (Intel Xeon).", "r²SCAN DFPT permittivity and Born charges with their ground state (10 atoms, 120 k-points, 480-point k-mesh for the field's response in a reduced basis): 4.6 min on 16 vCPUs (AMD EPYC).", "r²SCAN DFPT permittivity and Born charges with their ground state (10 atoms, 432 k-points, 1,728-point k-mesh for the field's response in a reduced basis): 22 min on 32 vCPUs (AMD EPYC).", "Together these used 14 vCPU-hours."]}}